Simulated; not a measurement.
{"formula": "Sr4Bi3", "space_group": "I-43d", "property": "phonon-limited electrical resistivity", "method": {"name": "An attempt at harmonic phonons and their coupling to the electrons by linear response in PBEsol, with spin–orbit coupling, and then at the Boltzmann equation, whose result our own script scales to the converged plasma energy", "program": "dft"}, "notes": ["The second relaxation and the linear response have no dispersion forces.", "The second relaxation has no spin–orbit coupling.", "It's in PBEsol since we don't run r²SCAN's linear response with spin–orbit coupling.", "The remaining notes are on the crystal's structure and ground state.", "A real form can lie above another if it is made at high pressure or temperature. DFT can also misrank two forms, as r²SCAN puts rutile above anatase, and hcp Co above bcc."], "caution": "Some of these results are doubtful; see the notes after them.", "values": {"resistivity_300K_microohm_cm": null}, "structure": {"cell": {"a": 10.104}, "sites": [["Sr", "16c", 0.0731, 0.0731, 0.0731], ["Bi", "12a", 0.375, 0, 0.25]], "relaxed_in": "r²SCAN+rVV10", "starting_structure": "a measured one from the Crystallography Open Database"}, "ground_state": {"method": "r²SCAN+rVV10", "program": "dft", "energy_above_hull_meV_per_atom": 22, "magnetic_order": "none"}, "notes_on_the_results": {"notes": ["No value is given. It is a semimetal or a poor metal, with a plasma energy of 1.3 eV in PBEsol, whose few carriers depend too much on the functional and the mesh.", "The run's numbers follow all the same. They may be far off.", "The DFT code relaxed the crystal again in PBEsol, where its volume is 2.0% smaller. Linear response gave its harmonic phonons and their coupling to the electrons, with spin–orbit coupling, on a mesh that stands for a supercell 17 Å wide. The electrons' smearing of 0.4 eV, with which the phonons were calculated, can hide a weak charge-density wave. For the sums over the Fermi surface, the phonons and their coupling were interpolated onto a much denser mesh.", "By the Boltzmann equation, phonons give a perfect crystal 159 μΩ cm at 300 K.", "Carriers, in PBEsol: a plasma energy of 1.25 eV, 0.33 states per eV per atom at the Fermi level, and a root mean square speed of 0.26 × 10⁶ m/s. The density of states is averaged over much less than 0.1 eV, and a mean over that range differs from it.", "Scattering: λ = 0.16, and λ_tr = 0.16 with each collision counted by how much it turns the current. Half of λ_tr comes from phonons under 7.4 meV. The lifetime, by Drude's formula, is 19.7 fs.", "In μΩ cm, the resistivity is 1207 λ_tr over the square of the plasma energy in eV, times 0.99 for how fully 300 K excites the phonons, and times 1.27 for the rest: the current favours the states that scatter least, and the bands change within kT of the Fermi level. With only the temperature and the phonons' excitation changed, as in Ziman's formula, it rises by 0.341% per K at 300 K, and falls to 35.3 μΩ cm at 77 K, where that formula errs high. Half of the resistivity at 77 K comes from phonons under 7.1 meV.", "The mean free path, weighted by the current, is 6.68 nm. A square wire 8 nm wide along an edge of the cubic cell would have 257 μΩ cm, if its walls scatter every electron diffusely. Wires in other directions may differ: in our two tests on cubic metals, they gave up to 7% more in NiAl, and about twice as much in ReO₃.", "By Drude's formula, the resistivity is scaled from the plasma energy on the Fermi surface's mesh to the converged one. The mean free path isn't scaled, and its change with the mesh isn't given. With an eighth of the points on the mesh for the Fermi surface, the resistivity comes out 2% higher, and the wire's differs by 2%. The density of states on the mesh for the Fermi surface is 17% below the converged one, so λ is probably about as much too low. The figure that is given for the states at the Fermi level is the converged one, and not the mesh's. The phonons' own mesh wasn't refined.", "The remaining notes are on the crystal's structure and ground state.", "The crystal lies 22 meV per atom above another structure of this formula, one built by analogy with a form of Sr₄As₃, in space group Pbam.", "Spin–orbit coupling takes the ground state's density of states at the Fermi level from 0.81 to 0.40 per eV per atom. So large a change may come from a sharp peak, and is then unreliable."], "on_the_method": {"known_error": "In our tests on 16 heavy metals it gave 0.6 to 1.3 times the measured resistivities, and typically 0.85 times. Those runs had passed the checks that this one failed."}}, "run_times": {"this_property": ["PBEsol single point (14 atoms, 3×3×3 k-mesh): 19 s on 4 vCPUs (Intel Xeon).", "PBEsol relaxation (14 atoms, 5×5×5 k-mesh, 5 steps): 34 s on 4 vCPUs (Intel Xeon).", "PBEsol relaxation (14 atoms, 6×6×6 k-mesh, 2 steps): 10 s on 16 vCPUs (Intel Xeon).", "PBEsol+SOC DFPT electron–phonon coupling with its ground state, Boltzmann resistivity and Eliashberg equations (14 atoms, 4×4×4 k-mesh, 2×2×2 q-mesh, 10×10×10 fine k- and q-mesh): 36 min on 60 vCPUs (Intel Xeon).", "Together these used 36 vCPU-hours."]}}